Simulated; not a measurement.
{"formula": "SrTb2S4", "space_group": "Pnma", "property": "lattice thermal conductivity", "of": {"temperature_K": 300}, "method": {"name": "the phonons' Boltzmann equation with three-phonon, four-phonon and isotope scattering, and wave-like tunnelling between branches, on forces from r²SCAN", "program": "Our DFT code, phono3py 4.13 and FourPhonon 1.3, with our own scripts for the force constants", "known_error": "In our test of r²SCAN near 300 K on 44 crystals that are bonded in three dimensions, it lay typically 13% above single crystals' measured values and 50% above polycrystals', and one in ten was off by a factor of 2."}, "notes": ["The crystal is taken as perfectly ordered, and any mixing of its elements on one kind of site, as in a solid solution, would usually lower the conductivity, and greatly if their masses differ widely.", "The conductivity is a mean over directions, for the perfect lattice as it is at 0 K, whether or not that survives to this temperature.", "The force constants were fitted to the forces in 50 randomly displaced supercells, with Born charges found by perturbation theory in our DFT code with r²SCAN.", "The strongest bonds set the cubic forces' share, which says little of a loosely held atom.", "The carriers' medians are weighted by the heat that each mode carries, and that of the free path needn't be the product of the other two. These medians follow whichever modes still carry the heat, so more scattering can raise them.", "The carriers' speed along a direction is only its part that way, and the figures that name no direction are of the mean.", "Branches are counted from the lowest at each wavevector.", "The phonons' mesh has 195 wavevectors, and a listed mode's share of the heat is that of all its equivalent wavevectors together. The modes nearest Γ also stand for the longer waves that the mesh misses, so their shares, and those of the lowest frequencies, depend on the mesh.", "Tunnelling between branches is in the conductivity, and is left out of the shares of the heat and of the medians.", "The 4f levels of Tb, which scatter phonons and hold heat in a real crystal, are left out.", "An element's sites are numbered in the order in which the structure lists them.", "Wavevectors q are in the reciprocal axes of the conventional cell.", "Our tests of these vibrations against measurement had no crystal with a partly filled 4f shell in the core.", "The remaining notes are on the crystal's structure and ground state.", "Tb is calculated as trivalent, with its 4f electrons held in the core, so their moment and levels are left out. Its PAW file is pslibrary's, regenerated with an added f projector that was set by agreement with VASP.", "The gap in r²SCAN is usually too narrow, but the 4f levels that are left out, above all Pr's and Tb's, can really lie inside a wide gap, and make the real one narrower still."], "structure": {"cell": {"a": 12.038, "b": 4.007, "c": 14.391}, "sites": [["Sr", "4c", 0.2428, 0.25, 0.1614], ["Tb", "4c", 0.0691, 0.25, 0.39], ["Tb", "4c", 0.0807, 0.25, 0.8988], ["S", "4c", 0.0852, 0.25, 0.579], ["S", "4c", 0.2922, 0.25, 0.8242], ["S", "4c", 0.3692, 0.25, 0.5268], ["S", "4c", 0.478, 0.25, 0.284]], "relaxed_in": "r²SCAN", "starting_structure": "a calculated one from the Materials Project"}, "values": {"conductivity_W_per_m_K": 2.1, "conductivity_by_axis_W_per_m_K": {"a": 1.2, "b": 3.4, "c": 1.7}, "isotopically_pure_conductivity_W_per_m_K": 2.1, "conductivity_in_100_nm_grains_W_per_m_K": 1.5, "conductivity_by_axis_within_one_100_nm_grain_W_per_m_K": {"a": 0.87, "b": 2.5, "c": 1.2}, "frequency_below_which_heat_is_carried_in_100_nm_grains_cm-1": {"50%": 52, "90%": 119}, "percent_of_heat_by_the_lowest_three_branches_in_100_nm_grains": 40, "lattice_thermal_diffusivity_mm2_per_s": 1.4, "isochoric_heat_capacity_MJ_per_m3_K": 1.56, "heat_carriers": {"median_free_path_nm": 32, "median_speed_km_per_s": 2.2, "median_lifetime_ps": 12, "percent_of_heat_capacity_that_carries_half_the_heat": 0.63}, "heat_carriers_along_the_best_direction": {"median_speed_km_per_s": 1.6, "median_lifetime_ps": 8.5, "percent_of_heat_capacity_that_carries_half_the_heat": 0.81}, "heat_carriers_along_the_worst_direction": {"median_speed_km_per_s": 1.5, "median_lifetime_ps": 13, "percent_of_heat_capacity_that_carries_half_the_heat": 0.35}, "frequency_below_which_heat_is_carried_cm-1": {"50%": 42, "90%": 104}, "percent_of_heat_by_frequency_cm-1": {"0 to 40": 48, "40 to 60": 20, "60 to 80": 14, "80 to 100": 7, "100 to 120": 4, "120 to 140": 2, "over 140": 5}, "percent_of_heat_by_branch": {"1": 15, "2": 22, "3": 14, "4": 6, "5": 4, "6": 6, "7 to 84": 32}, "modes_that_carry_the_most_heat": [{"branch": 3, "at": "q = (0, 1/13, 0)", "equivalent_wavevectors": 2, "frequency_cm-1": 32, "speed_km_per_s": 4.9, "lifetime_ps": 53, "percent_of_heat": 7.2}, {"branch": 2, "at": "q = (1/5, 1/13, 1/3)", "equivalent_wavevectors": 8, "frequency_cm-1": 30, "speed_km_per_s": 2.5, "lifetime_ps": 34, "percent_of_heat": 3.9}, {"branch": 2, "at": "q = (0, 1/13, 1/3)", "equivalent_wavevectors": 4, "frequency_cm-1": 27, "speed_km_per_s": 2.5, "lifetime_ps": 53, "percent_of_heat": 3.6}, {"branch": 4, "at": "q = (0, 0, 1/3)", "equivalent_wavevectors": 2, "frequency_cm-1": 38, "speed_km_per_s": 4.3, "lifetime_ps": 22, "percent_of_heat": 3.1}, {"branch": 3, "at": "q = (1/5, 1/13, 0)", "equivalent_wavevectors": 4, "frequency_cm-1": 38, "speed_km_per_s": 4.2, "lifetime_ps": 16, "percent_of_heat": 2.7}, {"branch": 6, "at": "q = (1/5, 1/13, 1/3)", "equivalent_wavevectors": 8, "frequency_cm-1": 52, "speed_km_per_s": 3.8, "lifetime_ps": 9.4, "percent_of_heat": 2.5}, {"branch": 6, "at": "q = (0, 1/13, 1/3)", "equivalent_wavevectors": 4, "frequency_cm-1": 49, "speed_km_per_s": 4.4, "lifetime_ps": 12, "percent_of_heat": 2.5}, {"branch": 5, "at": "q = (1/5, 0, 1/3)", "equivalent_wavevectors": 4, "frequency_cm-1": 42, "speed_km_per_s": 3.9, "lifetime_ps": 12, "percent_of_heat": 2.0}], "heat_capacity_weighted_anharmonic_linewidth_percent_of_frequency": 2.3, "cubic_forces_at_classical_thermal_displacements_percent_of_harmonic": 18, "four_phonon_percent_of_heat_carrying_phonons_scattering": 9, "tunnelling_percent_of_conductivity": 9}, "ground_state": {"method": "r²SCAN", "program": "our DFT code", "energy_above_hull_meV_per_atom": 0, "magnetic_order_without_4f_moments": "none"}, "notes_on_the_results": {"notes": ["The conductivity would be 10% higher without four-phonon scattering, and 1% lower in the relaxation-time approximation.", "Our own correction for the longest sound waves, which phono3py's mesh samples poorly, gives 16% of the conductivity.", "The grains' walls are taken to scatter every phonon. The conductivity in grains includes 0.19 W/(m K) of tunnelling, which was calculated again with the walls' scattering added to the modes' widths. The values by axis within one grain include tunnelling.", "Tunnelling isn't calculated again for the mean values without four-phonon scattering and with one isotope of each element, but is held at 0.19 W/(m K).", "By the fitted force constants, the lowest optical mode at Γ is 39 cm⁻¹, moving the atoms mostly along a, with 69% of its kinetic energy on Tb (44% on Tb1 and 25% on Tb2), 21% on S and 10% on Sr; and the lowest mode of the waves that double the cell, at q = (0, 0, 1/2), is 25 cm⁻¹, moving the atoms mostly along a, with 61% of its kinetic energy on Tb (33% on Tb1 and 28% on Tb2), 23% on S and 16% on Sr. Under 40 cm⁻¹ the fit can be off by tens of cm⁻¹, and can hide a weak instability. A mode can be low because its atoms are heavy, so these shares needn't show which atom is held most loosely.", "A separate calculation of its harmonic spectrum, by frozen waves, found no imaginary mode at its own wavevectors."]}, "run_times": {"this_property": ["Drawing of randomly displaced supercells: 2 s on 4 vCPUs (AMD EPYC).", "Our DFT code, r²SCAN single point, 54 runs: from 17 s (84 atoms, 4 k-points) to 91 s (140 atoms, 2×2×2 k-mesh) on 16 vCPUs (AMD EPYC), summing to 31 min.", "Our DFT code, r²SCAN DFPT permittivity and Born charges with their ground state (28 atoms, 24 k-points, 160-point k-mesh for the field's response in a reduced basis): 11 min on 16 vCPUs (AMD EPYC).", "phono3py and FourPhonon, phonon Boltzmann transport with three-phonon scattering and randomly sampled four-phonon processes, after a fit of force constants to given forces (28 atoms, 195 three-phonon q-points): 6.7 min on 16 vCPUs (AMD EPYC).", "Together these used 13 vCPU-hours."]}}